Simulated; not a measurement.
{"formula": "C4H10N4Si", "space_group": "P2_1", "property": "relaxed structure and formation energy", "method": {"name": "r²SCAN+rVV10", "program": "dft", "known_error": "On molecular and organic crystals with hydrogen in our tests, none with a Hubbard U, it put 14 formation energies 0.1 eV per atom below their measured enthalpies, and made volumes 5% too small, on average. Its competing phases and elements may have used any of our builds. Put on one zero, their energies agreed within 0.13 meV per atom in nine of ten, but about one magnetic run in fifty ended in another state."}, "notes": ["The hull is built from a list of measured and predicted phases of these elements, in the same method. Most of those were relaxed by a learned potential and then loosely by DFT, which in a few left the potential's cell as it was.", "The formation energy leaves out zero-point energy, which matters with so much hydrogen.", "The cohesive energy is relative to free atoms, and not to free molecules.", "An organic compound can lie far above the hull and still keep, since its bonds change only over high barriers.", "The groups are judged by their atoms' distances, and leave out bonds to metals.", "A label such as C1 counts that element's sites, in the structure's order.", "Our list of phases has no other structure of this formula, so none was compared.", "In a crystal of molecules, the gap in r²SCAN+rVV10 was typically 35 to 45% narrower than by G₀W₀ in our tests."], "values": {"formation_energy_eV_per_atom": -0.107, "energy_above_hull_meV_per_atom": 299, "cohesive_energy_eV_per_atom": 4.22, "band_gap_eV": 5.56, "gap_is_direct": false, "least_direct_gap_eV": 5.58, "density_g_per_cm3": 1.26, "volume_Å3_per_atom": 9.87, "magnetic_order": "none", "covalent_groups_of_non_metals_per_formula_unit": {"C4H10N4Si": 1}, "dimensions_of_bonding": 0, "is_polar": true, "nearest_neighbours_Å": {"C–H": 1.08, "N–N": 1.29, "C–N": 1.32, "Si–N": 1.83}, "neighbours": {"Si": "1 N at 1.83 Å and 3 C at 1.85 Å [SiNC₃ tetrahedron, angles 103 to 115°]", "C1, C2 and C3": "3 H at 1.09 Å and 1 Si at 1.85 Å", "C4": "1 H at 1.08 Å and 2 N at 1.32 and 1.34 Å (N–C–N 110°)", "N1": "1 C at 1.34 Å, 1 N at 1.35 Å (C–N–N 107°) and 1 Si at 1.83 Å", "N2": "1 C at 1.32 Å and 1 N at 1.35 Å (C–N–N 105°)", "N3 and N4": "2 N at 1.29 to 1.35 Å (107 to 111° apart)", "H1, H2, H3, H4, H5, H6, H7, H8, H9 and H10": "1 C at 1.08 to 1.09 Å"}, "lowest_mixture_of_other_formulas": [{"formula": "NH3", "space_group": "P2_13", "share_of_atoms": 0.526, "formation_energy_eV_per_atom": -0.365, "structure_is_from": "the Materials Project"}, {"formula": "C", "share_of_atoms": 0.184}, {"formula": "Si2N3H", "space_group": "Cmc2_1", "share_of_atoms": 0.158, "formation_energy_eV_per_atom": -1.14, "structure_is_from": "Alexandria"}, {"formula": "CH4", "space_group": "I-43m", "share_of_atoms": 0.132, "formation_energy_eV_per_atom": -0.258, "structure_is_from": "the Materials Project"}], "energy_above_that_mixture_meV_per_atom": 299}, "measured": ["Measured at 133 K: a = 5.916 Å, b = 10.577 Å, c = 6.624 Å and β = 105.35° (Wann et al., Dalton Transactions, 2008; COD 7004142). The relaxed volume is 6.2% smaller. In the measured cell, the relaxed fractional coordinates put every atom but H within 0.23 Å of its measured place, and every H within 0.44 Å. A measured place of H is often rough, above all where it was found with X-rays, which hardly see H and put it too near the atom that it is bonded to.", "Measured: volume 10.52 Å³/atom (133 K, diffraction)."], "structure": {"cell": {"a": 5.889, "b": 10.389, "c": 6.333, "beta": 104.61}, "sites": [["Si", "2a", 0.0648, -0.0021, 0.1986], ["C", "2a", 0.0807, 0.3439, 0.7688], ["C", "2a", 0.1077, 0.644, 0.7802], ["C", "2a", 0.2065, -0.0009, 0.9688], ["C", "2a", 0.4523, 0.915, 0.5547], ["N", "2a", 0.3146, 0.0064, 0.4387], ["N", "2a", 0.3709, 0.4687, 0.3024], ["N", "2a", 0.4023, 0.5969, 0.3329], ["N", "2a", 0.4117, 0.1207, 0.5135], ["H", "2a", -0.0016, 0.2306, 0.2225], ["H", "2a", 0.036, 0.7618, 0.2327], ["H", "2a", 0.141, 0.3414, 0.6193], ["H", "2a", 0.0736, -0.0058, 0.8138], ["H", "2a", 0.1683, 0.6419, 0.6308], ["H", "2a", 0.2331, 0.3321, 0.9075], ["H", "2a", 0.2595, 0.6499, 0.9207], ["H", "2a", 0.323, 0.9162, 0.9796], ["H", "2a", 0.3105, 0.0862, -0.0298], ["H", "2a", 0.4236, 0.813, 0.5319]], "relaxed_in": "r²SCAN+rVV10", "before_relaxation": {"source": "a measured one from the Crystallography Open Database", "space_group": "P2_1", "cell": {"a": 5.916, "b": 10.577, "c": 6.624, "beta": 105.35}, "sites": [["Si", "2a", 0.095, 0, 0.2173], ["C", "2a", 0.0632, 0.3524, 0.7616], ["C", "2a", 0.0727, 0.6439, 0.7674], ["C", "2a", 0.2333, 0.0012, 0.9986], ["C", "2a", 0.4667, 0.9114, 0.5676], ["N", "2a", 0.3412, 0.0032, 0.4511], ["N", "2a", 0.3545, 0.4576, 0.2904], ["N", "2a", 0.3754, 0.5832, 0.3196], ["N", "2a", 0.448, 0.1128, 0.5298], ["H", "2a", 0.024, 0.2143, 0.24], ["H", "2a", 0.034, 0.7846, 0.239], ["H", "2a", 0.109, 0.3533, 0.64], ["H", "2a", 0.116, 0.0086, 0.87], ["H", "2a", 0.129, 0.6406, 0.648], ["H", "2a", 0.192, 0.346, 0.873], ["H", "2a", 0.199, 0.65, 0.886], ["H", "2a", 0.317, 0.9246, 0.999], ["H", "2a", 0.338, 0.0706, 0.014], ["H", "2a", 0.439, 0.8266, 0.54]]}}, "notes_on_the_results": {"notes": ["DFT reaches this structure both by itself and after a learned potential has taken the relaxation's first steps. No distortion of lower symmetry was looked for, except any that an order of spins or orbitals brings, so the crystal may be unstable against one.", "Its volume ends 6% smaller than in the measured structure from which it began. The calculation leaves out thermal and zero-point expansion.", "The strongest bonds, judged by their lengths, form separate SiC₄N₄H₁₀ groups, and the shortest contact between those is N–H at 2.27 Å. Between atoms other than H it is C–N at 3.22 Å.", "The formation energy is relative to diamond Si, graphite, N₂ molecules and H₂ molecules.", "The relaxed crystal is itself among the listed phases, and the Materials Project or the COD lists a sample in its space group.", "No moments survive from a start with parallel spins.", "The band gap is indirect, from a point near k = (0.4, 0, 0.2) to the zone-boundary point k = (0.5, 0, −0.5). The least direct gap lies at a point near k = (0.34, 0, −0.39). Here k is in the reciprocal axes of the conventional cell."]}, "run_times": {"relaxation_and_ground_state": ["The learned potential PET-MAD, first guess at the structure, which DFT may not use (38 atoms): 29 s on 4 vCPUs (Intel Xeon).", "r²SCAN+rVV10 single point, 2 runs (38 atoms, 24 k-points, spin-polarised): 11 to 14 s each on 16 vCPUs (AMD EPYC).", "r²SCAN+rVV10 relaxation, 4 runs (38 atoms): from 14 s (20 k-points, 8 steps) to 24 s (24 k-points, 15 steps) on 16 vCPUs (AMD EPYC), summing to 69 s.", "r²SCAN+rVV10 single point with band energies, 2 runs (38 atoms, 36 k-points): 12 s (bands at 30 k-points) and 15 s (bands at 88 k-points) on 16 vCPUs (AMD EPYC).", "Together these used 34 vCPU-minutes."]}}